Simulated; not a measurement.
{"formula": "Cr3PtN", "space_group": "P-4m2", "property": "surface energy and work function", "of": {"face": "(1 0 1)", "terminations": ["half a plane of Cr, with CrPtN at 1.34 Å beneath it as cut", "half a plane of Cr, with CrPtN at 1.47 Å beneath it as cut"]}, "method": {"name": "r²SCAN on a slab", "program": "dft", "known_error": "In our r²SCAN tests on four faces of Fe and Ni, work functions were 0.25 to 1.0 eV too low, and Fe's mean surface energy matched measurement; other magnets' are untested."}, "notes": ["The slab was started in the crystal's magnetic order, and no other was tried at the face.", "The surface stress is rough: in our test on one face of a metal, it went from 0.8 to 1.9 N/m with the mesh and the thickness.", "The moments are sizes, for each element's outermost atoms, however deep those lie. Each is within a sphere whose radius is about 0.4 of its atom's shortest bond, so a change in that bond at the face changes the value by that alone.", "The cut leaves half of one plane on each side, and a face that ends in a whole plane can have very different values.", "The slab's two sides differ, so its energy and stress are their means, and any pair of numbers is in the order of the terminations.", "The slab is bare and stoichiometric. A learned potential (PET-OMat) chose its cut and starting positions, from which r²SCAN relaxed it, with its middle held. A reconstruction may have been missed, and no other thickness was tried.", "The values leave out spin–orbit coupling.", "The remaining notes are on the crystal's structure and ground state.", "A non-collinear magnetic order, of which none was calculated, may be lower.", "r²SCAN can give a metal moments that are too large, or that the real one lacks, and can choose the wrong order.", "r²SCAN puts the magnetic metals Cr, Fe and Co too low in energy beside many of their compounds, so this crystal's energy above the hull may be too high."], "values": {"mean_surface_energy_J_per_m2": 2.33, "work_function_eV": [3.64, 3.97], "mean_tensile_surface_stress_averaged_over_directions_N_per_m": 1.4, "outer_atoms_move_out_from_slab_middle_A": [{"Cr": -0.13}, {"Cr": {"least": -0.21, "greatest": -0.04}}], "moment_within_spheres_of_topmost_atoms_μB": [{"Cr": 2.9}, {"Cr": 2.9}], "their_moment_within_spheres_in_the_crystal_μB": [{"Cr": 2.41}, {"Cr": 2.41}]}, "structure": {"cell": {"a": 3.926, "c": 4.015}, "sites": [["Cr", "1a", 0, 0, 0], ["Cr", "2g", 0, 0.5, 0.473], ["Pt", "1b", 0.5, 0.5, 0], ["N", "1d", 0, 0, 0.5]], "relaxed_in": "r²SCAN", "starting_structure": "a calculated one from the Materials Project", "slab": {"atoms": 40, "thickness_A": 11.2, "surface_cell": {"a": 3.93, "b": 11.23, "gamma": 90.0}}}, "ground_state": {"method": "r²SCAN", "program": "dft", "energy_above_hull_meV_per_atom": 18, "magnetic_order": "antiferromagnetic"}, "notes_on_the_results": {"notes": ["The cut breaks 31.7 Cr–Cr (2.73 to 2.89 Å), 27.2 Cr–Pt (2.73 to 2.89 Å) and 9.1 Cr–N (1.97 to 2.01 Å) bonds per nm², for the two new faces together.", "Another cut of this face gives 2.3 J/m², as the mean of its two sides.", "Another cut of this face gives 2.27 J/m², as the mean of its two sides.", "The remaining notes are on the crystal's structure and ground state.", "The crystal's relaxation began in space group Pm-3m with 5 atoms in the primitive cell, and didn't keep that symmetry."]}, "run_times": {"this_property": ["The learned potential PET-OMat, first guess at the structure, which DFT may not use (10 atoms): 10 s on 4 vCPUs (AMD EPYC).", "The learned potential PET-OMat, screening and relaxations of candidate slabs, 3 runs (at most 96 atoms): from 39 s (1 face) to 2.0 min (12 faces) on 16 vCPUs (AMD EPYC), summing to 3.4 min.", "r²SCAN relaxation in a fixed cell, 5 runs (spin-polarised, cell with vacuum): from 1.7 min (20 atoms, 100 k-points, 6 steps) to 6.5 min (40 atoms, 40 k-points, 10 steps) on 16 vCPUs (Intel Xeon), summing to 19 min.", "r²SCAN single point, 8 runs (spin-polarised): from 28 s (10 atoms, 1,764 k-points) to 4.8 min (40 atoms, 70 k-points, cell with vacuum) on 16 vCPUs (Intel Xeon), summing to 16 min.", "Together these used 10 vCPU-hours.", "These runs were for 5 cuts of its faces together."]}}